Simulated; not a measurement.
{"formula": "FeNi2Cu", "space_group": "I4/mmm", "property": "optical response and colour of a metal", "method": {"name": "r²SCAN", "program": "dft", "known_error": "In our tests on 21 metals, its reflectance near 633 nm missed the measured one by 4 percentage points in the median, but by 19 to 28 in copper, TiN and AuAl₂, and in an earlier test by 38 in VN."}, "notes": ["The spectrum is that of independent particles, without local fields or spin–orbit coupling. The free electrons' damping isn't calculated, but taken as 0.1 eV. The transitions between bands are smeared by 0.1 eV, and their lifetimes, which would smooth peaks and dips, are left out.", "A reflectance is a flat surface's at normal incidence, and the colour is that of its mirror reflection in daylight. They and ε are means over polarisations. The film is free-standing and has that mean ε, and the sunlight is AM1.5G. The sphere is far smaller than the wavelength, and a value for a range is a mean over photon energy.", "r²SCAN puts the filled d bands of Cu too high, so any transitions from them begin too low, in a true metal by some tenths of an eV. These are the figures of the magnetic order that is given, and can change much with that order. The plasma energy and colour can be far off if the moments are false.", "The lowest plasmon is taken as the first energy at which ε₁ rises through zero with an ε₂ under 2, or under 5 if that zero is sharp. The strongest peak of energy loss can lie far higher.", "The remaining notes are on the crystal's structure and ground state.", "r²SCAN puts the magnetic metals Cr, Fe and Co too low in energy beside many of their compounds, so one that has been made can seem unstable, most of all where that element is among its competing phases.", "r²SCAN can give a metal moments that are too large, or that the real one lacks, and can choose the wrong order."], "values": {"unscreened_plasma_energy_of_free_electrons_eV": 6.44, "least_unscreened_plasma_energy_over_polarisations_eV": 6.07, "polarisation_of_plasmon_and_onset": "along c", "lowest_plasmon_eV": 6.44, "interband_onset_eV": null, "reflectance_percent": {"450 nm": 67, "550 nm": 66, "633 nm": 67, "650 nm": 66}, "permittivity_at_633_nm": {"ε1": -8.7, "ε2": 35}, "interband_ε2": {"0.5 eV": 42, "0.75 eV": 36, "1 eV": 24, "1.25 eV": 22, "1.5 eV": 24, "2 eV": 32, "3 eV": 12, "5 eV": 5.3}, "plasmonic_quality_−ε1/ε2_at_633_nm": 0.25, "colour_CIELAB": {"L*": 85, "a*": 1, "b*": 0, "C*": 1}, "sunlight_absorbed_by_an_opaque_piece_percent": 33, "daylight_through_a_10_nm_film_percent": 15, "width_of_hyperbolic_range_eV": 0.0, "absorption_of_a_small_sphere_in_water_um2_per_um3": {"400 to 700 nm": 12, "700 to 1350 nm": 4.9}, "mean_interband_ε2_from_800_to_2500_nm": 29}, "structure": {"cell": {"a": 3.621, "c": 6.747}, "sites": [["Fe", "2a", 0, 0, 0], ["Ni", "4d", 0, 0.5, 0.25], ["Cu", "2b", 0, 0, 0.5]], "relaxed_in": "r²SCAN", "starting_structure": "a calculated one from the Alexandria database"}, "ground_state": {"method": "r²SCAN", "program": "dft", "energy_above_hull_meV_per_atom": 39, "magnetic_order": "ferromagnetic"}, "notes_on_the_results": {"notes": ["The free electrons' plasma energy is 6.44 eV (6.1 across c and 7.1 along c). The plasmon is given for light polarised along c, where the crystal conducts best. That polarisation's ε₁ first rises through zero at 1.54 eV, but with an ε₂ of 21 that is too damped to count as a plasmon. The lowest zero that is sharp, or has little loss, is the plasmon at 6.44 eV. By axis, the lowest plasmons are: none under 8 eV (a zero at 1.43 eV is too damped) across c and 6.44 eV (a zero at 1.54 eV is too damped) along c.", "Up to 8 eV, the mean ε₂ of the transitions between bands has local peaks of 46 at 0.6 eV, 36 at 1.9 eV and 5.3 at 6.8 eV. For light polarised along c, the ε₂ of the transitions between bands is already over 1 at 0.3 eV, the lowest energy that is looked at, so no onset is given. A clear window, in which it stays under 1 just above the plasmon, is looked for only where the plasmon lies under 5 eV.", "Between 0.5 and 5 eV, a small sphere of it in water absorbs with its most prominent peak at 1.51 eV, where its cross-section for each volume is 6.3 μm² per μm³ and ε is −1.6 + 21i for the polarisation that absorbs most. By 5 eV that cross-section has risen further, to 95. The sphere's plasmon needs ε₁ near −3.5 and a small ε₂.", "From 6.45 eV to 6.70 eV, ε₁ is negative for one polarisation and positive for another, and that is the widest of several such stretches. But to count as hyperbolic it has to be larger in size than ε₂ in both, and no such range is 0.05 eV wide. Within that stretch it comes nearest at 6.66 eV, where ε is −0.47 + 4.9i across c and 0.57 + 5.6i along c."]}, "run_times": {"this_property": ["r²SCAN single point with independent-particle optics (4 atoms, 4,800 k-points, 70 bands, k·p interpolation between the k-points, spin-polarised): 3.9 min on 4 vCPUs (AMD EPYC)."]}}